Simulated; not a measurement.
{"subject": "Diffusion of one Cl adatom on bare wurtzite ZnO(10-10)", "series": ["Adatoms on bare wurtzite ZnO(10-10), in which the adatom changes", "Cl adatoms on bare faces of compounds and semiconductors, in which the substrate changes"], "substrate": "The cell has Zn₆₄O₆₄ and one adatom, in 12.90 × 10.39 Å at 90°, and is 24.8 Å high. The slab was cut from the bulk crystal, with 4 bilayers, of which the lowest 2 are held. Its back is bare. Its lattice constants are r²SCAN+rVV10's. The clean slab was relaxed in each semilocal method, also from one random shake, which found nothing lower by over 0.02 eV.", "method": {"r²SCAN+rVV10": "Plane-wave PAW in the DFT code, with a cutoff of 570 eV (the middle of a smooth one), 2 × 2 k-points shifted off Γ, Gaussian smearing of 0.01 eV extrapolated to zero, and a dipole correction. Spin is collinear, with a free moment. Each site and saddle is converged to 0.03 eV/Å on DFT's own forces, and each saddle's DFT curvature along its path is negative or nearly zero, unless a doubt says otherwise. Forces had an SCF tolerance of 1e-6 eV an atom, which is looser than the default. Each energy had the default, and the program's search for lower electronic states.", "rev-vdW-DF2": "Converged in the same way in the same cell, with a cutoff of 510 eV. Its points began at r²SCAN+rVV10's, and it had no search of its own for other sites or paths.", "PBEsol": "Converged in the same way in the same cell, with a cutoff of 510 eV. Its points began at r²SCAN+rVV10's, and it had no search of its own for other sites or paths.", "HSE06+D3(BJ)": "Single points on r²SCAN+rVV10's structures, at 510 eV, with the search for lower electronic states. D3 has its published weights, under which its coefficients can jump along a path, so the barriers are HSE06's without it. Only each route's highest saddle was repeated.", "search": "The learned potential PET-MAD-S v1.6.0, corrected to this case's 28 r²SCAN+rVV10 points, proposed the structures. From 18 unlike places it found 1 site and traced 2 paths between sites. Exchange with the surface's atoms isn't covered. Every energy here is DFT's, but which sites a saddle joins, and the stability of each point in other directions, rest on that corrected potential. One more round let routes stop at minima beneath the surface that lie above the lowest site, and gave no clearly lower route on the corrected potential.", "left_out": "The energies have no zero-point or thermal part, and no spin–orbit coupling. The cell is neutral, and the surface has no defects but those named."}, "known_errors": ["Against 87 measured barriers on flat faces, mostly of metals, r²SCAN+rVV10's median error is 26% (0.08 eV), more often too high than too low, which misses our mark of 20%. Between cases that share an adatom or a substrate and differ by over 0.1 eV, it has the right order in 169 of 186 pairs, with a mean error of 47% of the mean difference. The measurements have errors too, and those of different laboratories sometimes differ severalfold. Only 9 of them aren't on metals (Ge(001), Si(001), TiO2(110), graphene), and there the median error is 31% (0.09 eV), or 26% in PBEsol.", "Against 26 measured adsorption energies of metal atoms, nearly all on metals, r²SCAN+rVV10's median error is 26% (0.53 eV; always guessing the measured median gives 15%), and it binds too strongly in 21. That misses our mark of 10%.", "A harder search from other starts, begun on another potential, was made for 19 random cases of this sort (4 slower ones, on the less symmetric faces above all, had not ended, and may do worse). It changed 1 of 18 barriers by over 0.03 eV (+0.12 eV), and 3 more had a value in only one of the searches. Rearranged structures are only met by chance, and it met one over 0.1 eV below the usual search's lowest in 4 of those cases. In one its lowest site was 0.1 eV (3%) lower.", "Thicker or wider slabs of this sort weren't tried with an adatom."], "meanings": "An adsorption energy is from the clean slab and the free atom, and is negative where the atom binds. A barrier for hopping is the highest saddle on the lowest route that was found from the adatom's lowest site to a copy of it, less that site's energy. A structure counts as rearranged, and not as a site, if an atom of the slab has left its place, or if the adatom lies over 2 Å below where it would touch the slab from above (by covalent radii).", "doubts": ["Some of these results are doubtful; see the notes after them."], "energies_eV": {"barrier for hopping, in the easiest direction": {"r²SCAN+rVV10": 0.314, "rev-vdW-DF2": 0.269, "PBEsol": 0.278, "HSE06": 0.258}, "barrier for hopping, in any other direction": {"r²SCAN+rVV10": 1.115, "rev-vdW-DF2": 1.102, "PBEsol": 1.172, "HSE06": 0.349}, "adsorption energy": {"r²SCAN+rVV10": -2.124, "rev-vdW-DF2": -2.098, "PBEsol": -2.136, "HSE06+D3(BJ)": -1.239}}, "agreement_between_methods": ["The barrier for hopping spans 0.056 eV among these 4 methods, or 20% of their mean size.", "The adsorption energy spans 0.897 eV among these 4 methods, or 47% of their mean size.", "They agree on the sign of each energy that more than one of them gives."], "rates_per_second": {"about": "At 25, 100, 250 and 400 °C, for crossing one copy of that saddle from the site that its barrier counts from, by transition-state theory with no tunnelling or recrossing. Every method takes r²SCAN+rVV10's prefactors, which treat the adatom alone, on a held slab, as a quantum harmonic oscillator. The prefactors haven't been checked against measurements, and an error of 0.1 eV in a barrier changes a rate 49-fold at 25 °C and 5.6-fold at 400 °C.", "hopping, in the easiest direction": {"prefactor": "5.2e12, 5.2e12, 5.2e12, 5.2e12 (from vibrations of 2.7, 4.3 and 7.6 THz at the site, and 2.0 and 8.7 THz across the saddle)", "r²SCAN+rVV10": "2.6e7, 3.0e8, 4.9e9, 2.3e10", "rev-vdW-DF2": "1.5e8, 1.2e9, 1.3e10, 5.0e10", "PBEsol": "1.0e8, 9.1e8, 1.1e10, 4.3e10", "HSE06": "2.3e8, 1.7e9, 1.7e10, 6.1e10", "fastest_over_slowest": "8.8, 5.7, 3.5, 2.6"}, "hopping, in any other direction": {"prefactor": "1.4e13, 1.4e13, 1.4e13, 1.3e13 (from vibrations of 2.7, 4.3 and 7.6 THz at the site, and 1.2 and 5.6 THz across the saddle)", "r²SCAN+rVV10": "2.0e-6, 1.2e-2, 2.5e2, 6.0e4", "rev-vdW-DF2": "3.3e-6, 1.8e-2, 3.3e2, 7.6e4", "PBEsol": "2.2e-7, 2.0e-3, 7.0e1, 2.3e4", "HSE06": "1.8e7, 2.7e8, 5.9e9, 3.3e10", "fastest_over_slowest": "8.2e13, 1.3e11, 8.5e7, 1.5e6"}}, "routes_in_r²SCAN+rVV10": {"barrier for hopping, in the easiest direction": "The route runs along [1-210]. On the corrected potential the route has 1 move, of 3.2 Å, and advances by (3.2, 0.0) Å.", "barrier for hopping, in any other direction": "The route runs across [1-210]. On the corrected potential the route has 1 move, of 5.2 Å, and advances by (0.0, 5.2) Å."}, "sites_and_saddles_in_r²SCAN+rVV10": {"lowest site": {"nearest_neighbours_A": "2 Zn at 2.36", "height_over_the_clean_slab's_outermost_atom_A": 1.81, "most_displaced_atom_of_the_slab": "Zn, by 0.44 Å", "adatom's_Bader_charge_e": -0.62, "adatom's_Hirshfeld_moment_muB": 0.0, "cell's_moment_muB": 1.0, "highest_filled_and_lowest_empty_level_at_the_sampled_k_points_from_the_vacuum_eV": {"HSE06+D3(BJ)": [-7.11, -6.9]}, "atoms_around_the_adatom_A": "Cl 0.00 0.00 0.00; Zn -1.47 0.51 -1.77; Zn 1.47 0.51 -1.77; O 0.00 -0.20 -2.93; Zn 0.00 -2.10 -2.64; O -1.61 2.39 -1.90; O 1.61 2.39 -1.90; O -1.60 -2.81 -1.86; O 1.60 -2.81 -1.86; Zn 0.00 2.97 -2.70; O 3.14 -0.16 -2.67; O -3.14 -0.16 -2.67"}, "saddle of the hop in the easiest direction": {"energy_over_the_lowest_site_eV": 0.314, "nearest_neighbours_A": "1 Zn at 2.17", "height_over_the_clean_slab's_outermost_atom_A": 2.09, "most_displaced_atom_of_the_slab": "Zn, by 0.52 Å", "adatom's_Bader_charge_e": -0.6, "adatom's_Hirshfeld_moment_muB": 0.09, "cell's_moment_muB": 1.0, "highest_filled_and_lowest_empty_level_at_the_sampled_k_points_from_the_vacuum_eV": {"HSE06+D3(BJ)": [-7.28, -7.11]}, "adatom's_rough_share_of_the_motion_along_the_path": 0.96, "atoms_around_the_adatom_A": "Cl 0.00 0.00 0.00; Zn -0.04 1.00 -1.92; O -0.04 -2.43 -2.17; O 1.53 0.30 -3.04; O -1.61 0.30 -3.03; O -0.04 2.86 -2.21; Zn 1.54 -1.64 -2.87; Zn -1.62 -1.64 -2.87; Zn 3.14 1.06 -2.39; Zn -3.22 1.06 -2.39"}, "saddle of the hop in another direction": {"energy_over_the_lowest_site_eV": 1.115, "nearest_neighbours_A": "1 O at 2.34, 1 Zn at 3.14, 1 Zn at 3.32, 1 Zn at 3.33, 1 Zn at 3.70", "height_over_the_clean_slab's_outermost_atom_A": 1.93, "most_displaced_atom_of_the_slab": "O, by 0.38 Å", "adatom's_Bader_charge_e": -0.37, "adatom's_Hirshfeld_moment_muB": 0.55, "cell's_moment_muB": 1.0, "highest_filled_and_lowest_empty_level_at_the_sampled_k_points_from_the_vacuum_eV": {"r²SCAN+rVV10": [-6.54, -5.01], "HSE06+D3(BJ)": [-7.32, -4.49]}, "adatom's_rough_share_of_the_motion_along_the_path": 0.82, "atoms_around_the_adatom_A": "Cl 0.00 0.00 0.00; O 0.00 -0.36 -2.31; Zn 0.00 -2.23 -2.21; Zn -1.72 0.30 -2.83; Zn 1.72 0.30 -2.83; Zn 0.00 2.99 -2.19; O -3.25 -0.35 -1.94; O 3.25 -0.35 -1.94; O -1.62 2.25 -2.89; O 1.62 2.25 -2.89"}}, "clean_surface": {"band_edges_on_a_Γ_centred_2x2_mesh_from_the_vacuum_eV": {"r²SCAN+rVV10": [-5.91, -4.65], "HSE06+D3(BJ)": [-6.7, -4.17]}, "the_same_at_the_k_points_of_the_adatom's_runs,_which_can_miss_the_edges": {"r²SCAN+rVV10": [-6.07, -4.2], "HSE06+D3(BJ)": [-6.86, -3.74]}}, "free_atom": {"moment_muB": {"r²SCAN+rVV10": 1.0, "rev-vdW-DF2": 1.0, "PBEsol": 1.0, "HSE06+D3(BJ)": 1.0}}, "notes_on_the_results": {"doubts": ["In r²SCAN+rVV10 the lowest site and saddle of the hop in the easiest direction have partly filled or nearly touching levels, so the energy and moment there may depend on the cell and the k-mesh, and no polaron was sought.", "For the lowest site, the program warned in HSE06+D3(BJ) that the gap may close between the k-points."]}, "run_times": ["r²SCAN+rVV10 relaxation of a clean slab (128 atoms): 177 s on 16 vCPUs (AMD EPYC).", "search for sites and paths on the learned potential PET-MAD-S v1.6.0 (129 atoms): 145 s on 16 vCPUs (Intel Xeon).", "r²SCAN+rVV10 single points that steer the search in the DFT code, 10 runs (129 atoms): 12 to 19 s each on one H100.", "search for sites and paths on the learned potential PET-MAD-S v1.6.0, corrected to the DFT points so far, 4 runs (129 atoms): 172 to 382 s each on 16 vCPUs (AMD EPYC, Intel Xeon).", "r²SCAN+rVV10 points that settle a minimum, and its search for lower states, in the DFT code (129 atoms): 49 s on one H100.", "r²SCAN+rVV10 points that settle a saddle, and its search for lower states, in the DFT code, 2 runs (129 atoms): 52 to 66 s each on one H100.", "r²SCAN+rVV10 single point of a clean slab, with the search for lower states, in the DFT code (128 atoms): 124 s on 16 vCPUs (AMD EPYC).", "r²SCAN+rVV10 states of a free atom in the DFT code (1 atoms): 914 s on 8 vCPUs (Intel Xeon).", "r²SCAN+rVV10 single point of a clean slab, for its band edges, in the DFT code (128 atoms): 7 s on one H200.", "r²SCAN+rVV10 single points for the adatom's vibrations in the DFT code, 3 runs (129 atoms): 30 to 41 s each on one H100.", "rev-vdW-DF2 relaxation of a clean slab, 2 runs (128 atoms): 33 to 136 s each on 16 vCPUs (AMD EPYC).", "rev-vdW-DF2 single point of a clean slab, with the search for lower states, in the DFT code (128 atoms): 88 s on 16 vCPUs (AMD EPYC).", "rev-vdW-DF2 states of a free atom in the DFT code (1 atoms): 149 s on 8 vCPUs (AMD EPYC).", "rev-vdW-DF2 points that settle a minimum, and its search for lower states, in the DFT code (129 atoms): 33 s on one H100.", "rev-vdW-DF2 points that settle a saddle, and its search for lower states, in the DFT code, 2 runs (129 atoms): 38 to 56 s each on one H100.", "PBEsol relaxation of a clean slab, 2 runs (128 atoms): 18 to 107 s each on 16 vCPUs (AMD EPYC).", "PBEsol single point of a clean slab, with the search for lower states, in the DFT code (128 atoms): 101 s on 16 vCPUs (AMD EPYC).", "PBEsol states of a free atom in the DFT code (1 atoms): 95 s on 8 vCPUs (Intel Xeon).", "PBEsol points that settle a minimum, and its search for lower states, in the DFT code (129 atoms): 30 s on one H100.", "PBEsol points that settle a saddle, and its search for lower states, in the DFT code, 2 runs (129 atoms): 44 to 54 s each on one H100.", "HSE06+D3(BJ) single point of a clean slab, with the search for lower states, in the DFT code (128 atoms): 51 s on one H200.", "HSE06+D3(BJ) states of a free atom in the DFT code (1 atoms): 145 s on 8 vCPUs (Intel Xeon).", "HSE06+D3(BJ) single point of a clean slab, for its band edges, in the DFT code (128 atoms): 11 s on one H200.", "HSE06+D3(BJ) single points, with the search for lower states, in the DFT code (129 atoms): 769 s on one H100."]}